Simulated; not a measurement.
{"step": "Al(acac)* → Al* + acac*", "abbreviations": {"acac": "acetylacetonate, C5H7O2"}, "face": "Mo(321)", "about": "Part of a network of reactions for the thermal atomic layer deposition of Mo on itself. The slab was cut from the crystal at rev-vdW-DF2's lattice (a = 3.149 Å), and is 8.2 Å thick, with its lowest 45% of atoms held. It has narrow (110) terraces, between close-packed steps. In rev-vdW-DF2's tests of this slab with Cl, CO and an adatom, a finer k-mesh than the energies' moved an energy of adsorption by up to 0.02 eV (0.9%), a wider cell (where the site was the same) by 0.010 eV (0.5%), and more held layers by 0.007 eV (0.4%), where the percentages are of those energies' mean size.", "method": "Plane-wave PAW DFT in our DFT code. rev-vdW-DF2 made the structures and vibrations, from starts that learned potentials proposed, and r²SCAN+rVV10, optB88-vdW and RPBE are single points on those structures. optB88-vdW is close kin to rev-vdW-DF2, so their agreement shows little, and RPBE has no dispersion, so it binds large fragments too weakly. A star marks what is adsorbed. Each fragment is alone in its cell on a clean face, where a film that grows is crowded and rough. Energies are electronic, with no zero-point energy unless they say so. The slab is Mo66, with its lowest 30 atoms held, in a cell of 1.11 nm² by 25 Å, with a dipole correction. Its k-mesh is 2×2 shifted for structures and 3×3 for energies, which are extrapolated from a Gaussian smearing of 0.2 eV. Each energy had a search for lower electronic states. rev-vdW-DF2's also tested for a magnet, and the other methods have spin only where it found one. Wavenumbers are with the slab held still, so by the reduced mass the stretch of a bond to one of its atoms is too low, by up to about half where that atom is much the lighter. Reactants and products are each at their lowest found, and apart, from runs that aren't among those timed here. Atoms count as bonded within 1.22 times the sum of their covalent radii plus 0.1 Å, and hollows of different stacking aren't told apart.", "search": "The learned potential PET-MAD began 32 scans, and refined the lowest, which it also tried at 24 other places. Another learned potential climbed from 32 copies of the lowest tops. DFT tried 3 of the lowest paths, and a lower one may exist. Moves between sites and conformers are taken to be faster than the step. One calculator jumped between all these structures, which is the likely cause of any warning on its trajectory's energy.", "known_errors": ["Against 15 barriers of small molecules on Ru, Rh, Ir and NiAl, derived from measurements (three are those of functionals that match molecular beams, one of them RPBE), the mean absolute error was 0.41 eV (46% of the mean size) in rev-vdW-DF2, 0.50 (55%) in r²SCAN+rVV10, 0.35 (39%) in optB88-vdW and 0.16 (18%) in RPBE. On average rev-vdW-DF2 put the 7 from the gas 0.56 eV (77%) too low, the 5 splittings on the surface 0.29 eV (31%) too low and the 3 recombinations 0.28 eV (22%) too high. In rev-vdW-DF2, 29 differences between them of over 0.2 eV (0.87 on average) were 58% off, and 86% had the right sign. So rev-vdW-DF2 missed our pass mark (0.2 eV and 25%, with differences under 50% off and 85% right in sign). RPBE met it. Trends between faces are barely tested. No measured case had a halogen, a precursor or a large ligand, or was on Mo or a silicide.", "In all 26 whole reactions that were checked against tabulated enthalpies (of metal halides, carbonyls and RuO₄), all four methods put the way from the gaseous precursor to the film too far uphill, by a mean 1.6 to 1.9 eV a molecule (47% to 57% of the mean size). Their spread doesn't show this error, and how it's shared among the steps is unknown.", "A random 162 steps were searched again on PET-MAD alone, about three times as hard and from another seed. In rev-vdW-DF2 its top was over 0.1 eV lower (about 14% of a typical barrier) in 24, and that much higher in 11. Only 10 of the lower ones were converged saddles that lead to the products, and those were at most 0.5 eV lower.", "As a test of the program alone, VASP made r²SCAN+rVV10 single points on the same structures for 1099 steps of smaller fragments without spin. Its barriers differed from our DFT code's by a mean 0.004 eV (0.6% of their mean size), and by at most 0.03."], "outcome": "The top is a saddle that was converged on DFT's forces, with a negative curvature along its mode. DFT relaxations from its two sides gave the structures before and after it. Those could stop at 0.05 eV/Å, so either may be a shelf and no true minimum. It's the highest point of a path of several stages, not all of which DFT followed.", "top_above_the_reactants_eV": {"rev-vdW-DF2": 0.88, "r²SCAN+rVV10": 0.92, "optB88-vdW": 0.97, "RPBE": 1.23, "range": "0.35 eV, 35% of their mean size (0.09 eV without RPBE)"}, "reaction_energy_eV": {"rev-vdW-DF2": -0.15, "r²SCAN+rVV10": -0.16, "optB88-vdW": -0.03, "RPBE": 0.15, "range": "0.31 eV, 253% of their mean size (0.13 eV without RPBE)", "signs": "differ, but only by RPBE's"}, "rates": {"about": "By transition-state theory, at kT/h over the highest in free energy of the top and the two sides, with no tunnelling, diffusion or count of equivalent paths. Where two fragments meet, a constant is per site, and is to be multiplied by both coverages. The adsorbate's atoms vibrate harmonically on a rigid slab, with imaginary modes and those under 50 cm⁻¹ raised to that, which understates the entropy of what is loosely bound.", "°C": [200, 300, 400], "forward": {"rev-vdW-DF2_zero_point_change_to_the_top_eV": -0.07, "rev-vdW-DF2_prefactor_over_the_top_at_300_°C_per_s": "1.7e+12", "log10_rate_constant_per_s": {"rev-vdW-DF2": [3.6, 5.1, 6.2], "r²SCAN+rVV10": [3.1, 4.7, 5.9], "optB88-vdW": [2.6, 4.3, 5.5], "RPBE": [-0.2, 2.0, 3.6], "range": [3.8, 3.1, 2.6], "range_without_RPBE": [1.0, 0.8, 0.7]}}, "backward": {"rev-vdW-DF2_zero_point_change_to_the_top_eV": -0.02, "rev-vdW-DF2_prefactor_over_the_top_at_300_°C_per_s": "5.6e+12", "log10_rate_constant_per_s": {"rev-vdW-DF2": [2.0, 3.9, 5.2], "r²SCAN+rVV10": [1.4, 3.4, 4.8], "optB88-vdW": [2.3, 4.2, 5.5], "RPBE": [1.4, 3.4, 4.8], "range": [0.9, 0.8, 0.7], "range_without_RPBE": [0.9, 0.8, 0.7]}}}, "in_rev-vdW-DF2": {"apart": {"Al(acac)*": "Al to 6 Mo; C to 1 Mo; C to 2 Mo; O to 1 Mo", "Al*": "Al to 6 Mo", "acac*": "C to 1 Mo; O to 2 Mo (×2); C to 2 Mo (×2)"}, "along_the_path": {"before": {"eV_against_the_top_on_the_structures_mesh": -0.15, "parting_Al1–O7_Å": 1.85, "bonded": "Al to 5 Mo; C to 1 Mo (×3); O to 2 Mo (×2)"}, "top": {"eV_against_the_top_on_the_structures_mesh": 0.0, "parting_Al1–O7_Å": 2.03, "bonded": "Al to 6 Mo; C to 1 Mo (×3); O to 2 Mo (×2)"}, "after": {"eV_against_the_top_on_the_structures_mesh": -0.5, "parting_Al1–O7_Å": 3.07, "bonded": "Al to 6 Mo; C to 1 Mo (×3); O to 2 Mo (×2); C to 2 Mo; H to 1 Mo"}}, "at_the_top": {"bonds_to_the_slab_Å": {"Al1–Mo(s)": [2.61, 2.65, 2.77, 2.93, 3.06, 3.1], "C6–Mo(s)": [2.22], "O7–Mo(s)": [2.18, 2.25], "C8–Mo(s)": [2.6], "C10–Mo(s)": [2.6], "O15–Mo(s)": [2.12, 2.28]}, "own_bonds_Å": {"C2–C6": 1.51, "Al1–O7": 2.03, "C6–O7": 1.44, "C6–C8": 1.48, "C8–C10": 1.41, "C10–C11": 1.5, "C10–O15": 1.38}, "bader_charge_e": -0.88, "bader_charges_e": {"Al1": 0.82, "C2": 0.04, "C6": 0.23, "O7": -1.23, "C8": -0.16, "C10": 0.41, "C11": 0.0, "O15": -1.11}, "work_function_eV": {"clean": 4.45, "with_it": 3.91}, "d_band_centre_of_the_bonded_atoms_when_clean_eV": -0.19, "largest_move_of_a_slab_atom_Å": 0.2, "wavenumbers_cm-1": "32 96 113 141 149 183 215 227 236 238 255 261 272 350 362 407 431 477 531 603 729 742 817 914 980 993 997 1059 1142 1178 1248 1348 1351 1366 1416 1421 1428 1454 2715 2900 2911 2977 3015 3036 3048", "structure_Å": "Al1 0.00 0.00 0.82; C2 -1.42 -2.86 3.25; H3 -0.33 -2.82 3.16; H4 -1.73 -2.30 4.16; H5 -1.71 -3.91 3.38; C6 -2.09 -2.30 2.02; O7 -1.57 -1.02 1.62; C8 -3.55 -2.44 1.91; H9 -3.92 -3.42 2.25; C10 -4.55 -1.45 1.75; C11 -5.98 -1.72 2.09; H12 -6.20 -2.80 2.12; H13 -6.72 -1.25 1.39; H14 -6.21 -1.25 3.06; O15 -4.23 -0.11 1.68; Mo(s) 1.05 -1.59 -1.41; Mo(s) -1.00 0.28 -1.57; Mo(s) -0.07 2.67 -0.68; Mo(s) 1.97 0.86 -0.72; Mo(s) -2.97 -0.35 -0.01; Mo(s) -1.02 -2.47 0.08; Mo(s) -3.99 -2.84 -0.62; Mo(s) -5.01 1.32 0.08"}}, "doubts": ["Some of these results are doubtful; see the notes after them."], "notes_on_the_results": {"doubts": ["On a rigid slab the saddle has no imaginary mode, so its lowest one is left out of the rates."]}, "run_times": ["a search for a fragment's poses with the learned potential PET-MAD (81 atoms): 896 s on 16 vCPUs (Intel Xeon).", "a search for a step's saddles with the learned potential PET-MAD (81 atoms): 1,794 s on 16 vCPUs (AMD EPYC).", "rev-vdW-DF2 search for a saddle and its ends in our DFT code, with the learned potential PET-MAD choosing the steps (81 atoms): 1,630 s on 16 vCPUs (Intel Xeon).", "rev-vdW-DF2 relaxation of a slab in our DFT code (66 atoms): 29 s on 16 vCPUs (AMD EPYC).", "rev-vdW-DF2 single point on a slab in our DFT code, with a search for lower electronic states, 3 runs (66 to 81 atoms): 16 to 371 s each on 16 vCPUs (AMD EPYC).", "r²SCAN+rVV10 single point on a slab in our DFT code, with a search for lower electronic states, 2 runs (66 to 81 atoms): 117 to 240 s each on 16 vCPUs (AMD EPYC, Intel Xeon).", "optB88-vdW single point on a slab in our DFT code, with a search for lower electronic states, 2 runs (66 to 81 atoms): 36 to 128 s each on 16 vCPUs (AMD EPYC, Intel Xeon).", "RPBE single point on a slab in our DFT code, with a search for lower electronic states, 2 runs (66 to 81 atoms): 34 to 75 s each on 16 vCPUs (AMD EPYC).", "searches for saddles and their ends with a learned potential, and not DFT (81 atoms): 44 s on one shared H100.", "rev-vdW-DF2 force constants of an adsorbate by finite differences in our DFT code, 3 runs (81 atoms): 461 to 562 s each on 16 vCPUs (AMD EPYC)."]}